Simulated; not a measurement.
{"formula": "NaNH2", "space_group": "Fddd", "property": "shifts of the vibrations at Γ with pressure", "method": {"name": "harmonic modes at Γ, from force constants by perturbation theory in r²SCAN, in cells with 2% less and more volume, with the shape and atoms relaxed", "program": "The DFT code, with our own scripts for the modes and their slopes", "known_error": "In our tests on 14 insulators without moments, half of 62 measured slopes, all under 10 cm⁻¹ per GPa, were met within 0.4, and nine in ten within 1.1."}, "notes": ["A Grüneisen parameter is −d ln ν/d ln V, and a slope is that times the frequency over the bulk modulus, both at zero pressure and 0 K.", "Under 50 cm⁻¹ neither a Grüneisen parameter nor a slope counts as a value, since a small error in the forces can change them much.", "In our tests, two codes' Grüneisen parameters differed by up to 0.15 for lines above 170 cm⁻¹, and mostly by up to 0.4 for those from 90 to 150, and none under 90 was compared. For a line near 90 cm⁻¹ that pressure softens fast, they were −5.9 and −4.4.", "Polar modes are taken at their transverse frequencies.", "Wavevectors q are in the reciprocal axes of the conventional cell.", "The remaining notes are on the crystal's structure and ground state.", "The gap in r²SCAN is typically 20 to 30% too narrow, by our tests."], "caution": "Some of these results are doubtful; see the notes after them.", "structure": {"origin_choice": 2, "cell": {"a": 7.843, "b": 9.01, "c": 10.192}, "sites": [["Na", "16g", 0.125, 0.125, 0.272], ["N", "16e", 0.366, 0.125, 0.125], ["H", "32h", 0.051, 0.3399, 0.804]], "relaxed_in": "r²SCAN", "starting_structure": "a measured one, of the deuterated compound, from the Crystallography Open Database"}, "values": {"highest_mode_slope_cm-1_per_GPa": 8.0, "highest_mode_gruneisen_parameter": 0.02, "least_gruneisen_parameter_of_modes_from_50_cm-1": null, "modes": [{"frequency_cm-1": 20, "symmetry": "B2g", "allowed_in": "Raman", "gruneisen_parameter": null, "slope_cm-1_per_GPa": null, "kinetic_energy_and_motion": "H 46%, Na 33%, N 21%"}, {"frequency_cm-1": 71, "symmetry": "B2u", "allowed_in": "infrared", "gruneisen_parameter": -1.7, "slope_cm-1_per_GPa": -13.1, "kinetic_energy_and_motion": "Na 44%, H 34%, N 22%"}, {"frequency_cm-1": 124, "symmetry": "B1g", "allowed_in": "Raman", "gruneisen_parameter": 1.6, "slope_cm-1_per_GPa": 21.2, "kinetic_energy_and_motion": "Na 43%, H 36%, N 21%"}, {"frequency_cm-1": 126, "symmetry": "B3g", "allowed_in": "Raman", "gruneisen_parameter": 0.0, "slope_cm-1_per_GPa": 0.4, "kinetic_energy_and_motion": "Na 69%, N 27%"}, {"frequency_cm-1": 154, "symmetry": "B1u", "allowed_in": "infrared", "gruneisen_parameter": 0.5, "slope_cm-1_per_GPa": 7.8, "kinetic_energy_and_motion": "N 44%, H 40%, Na 17%; shifts NH₂ groups"}, {"frequency_cm-1": 165, "symmetry": "B1g", "allowed_in": "Raman", "gruneisen_parameter": 0.9, "slope_cm-1_per_GPa": 16.8, "kinetic_energy_and_motion": "Na 49%, H 44%"}, {"frequency_cm-1": 177, "symmetry": "Au", "allowed_in": "neither Raman nor infrared", "gruneisen_parameter": -0.25, "slope_cm-1_per_GPa": -4.7, "kinetic_energy_and_motion": "Na 75%, N 18%"}, {"frequency_cm-1": 182, "symmetry": "B3u", "allowed_in": "infrared", "gruneisen_parameter": 0.64, "slope_cm-1_per_GPa": 12.5, "kinetic_energy_and_motion": "Na 96%"}, {"frequency_cm-1": 183, "symmetry": "Ag", "allowed_in": "Raman", "gruneisen_parameter": 0.2, "slope_cm-1_per_GPa": 4.0, "kinetic_energy_and_motion": "Na 87%"}, {"frequency_cm-1": 183, "symmetry": "B2g", "allowed_in": "Raman", "gruneisen_parameter": -0.09, "slope_cm-1_per_GPa": -1.9, "kinetic_energy_and_motion": "Na 56%, H 30%"}, {"frequency_cm-1": 192, "symmetry": "B2u", "allowed_in": "infrared", "gruneisen_parameter": 0.11, "slope_cm-1_per_GPa": 2.2, "kinetic_energy_and_motion": "Na 59%, H 28%"}, {"frequency_cm-1": 216, "symmetry": "B3g", "allowed_in": "Raman", "gruneisen_parameter": 0.5, "slope_cm-1_per_GPa": 11.7, "kinetic_energy_and_motion": "Na 64%, N 31%"}, {"frequency_cm-1": 218, "symmetry": "B2g", "allowed_in": "Raman", "gruneisen_parameter": 0.33, "slope_cm-1_per_GPa": 7.7, "kinetic_energy_and_motion": "N 55%, Na 38%"}, {"frequency_cm-1": 232, "symmetry": "B1g", "allowed_in": "Raman", "gruneisen_parameter": 0.44, "slope_cm-1_per_GPa": 11.1, "kinetic_energy_and_motion": "N 79%; shifts NH₂ groups"}, {"frequency_cm-1": 243, "symmetry": "B2g", "allowed_in": "Raman", "gruneisen_parameter": -0.11, "slope_cm-1_per_GPa": -2.8, "kinetic_energy_and_motion": "N 46%, H 29%, Na 25%"}, {"frequency_cm-1": 256, "symmetry": "Ag", "allowed_in": "Raman", "gruneisen_parameter": 0.6, "slope_cm-1_per_GPa": 16.6, "kinetic_energy_and_motion": "N 77%; shifts NH₂ groups"}, {"frequency_cm-1": 262, "symmetry": "B2u", "allowed_in": "infrared", "gruneisen_parameter": -0.34, "slope_cm-1_per_GPa": -9.7, "kinetic_energy_and_motion": "N 47%, H 45%; turns NH₂ groups"}, {"frequency_cm-1": 270, "symmetry": "B1u", "allowed_in": "infrared", "gruneisen_parameter": 0.56, "slope_cm-1_per_GPa": 16.4, "kinetic_energy_and_motion": "N 74%, Na 22%; shifts NH₂ groups"}, {"frequency_cm-1": 271, "symmetry": "Au", "allowed_in": "neither Raman nor infrared", "gruneisen_parameter": 0.58, "slope_cm-1_per_GPa": 17.1, "kinetic_energy_and_motion": "N 70%, Na 20%; shifts NH₂ groups"}, {"frequency_cm-1": 272, "symmetry": "B3u", "allowed_in": "infrared", "gruneisen_parameter": 0.16, "slope_cm-1_per_GPa": 4.6, "kinetic_energy_and_motion": "N 49%, Na 44%; shifts NH₂ groups"}, {"frequency_cm-1": 274, "symmetry": "B3g", "allowed_in": "Raman", "gruneisen_parameter": 0.39, "slope_cm-1_per_GPa": 11.7, "kinetic_energy_and_motion": "Na 66%, N 29%"}, {"frequency_cm-1": 291, "symmetry": "B2u", "allowed_in": "infrared", "gruneisen_parameter": 0.82, "slope_cm-1_per_GPa": 25.9, "kinetic_energy_and_motion": "N 68%, Na 27%; shifts NH₂ groups"}, {"frequency_cm-1": 302, "symmetry": "B2g", "allowed_in": "Raman", "gruneisen_parameter": 0.74, "slope_cm-1_per_GPa": 24.1, "kinetic_energy_and_motion": "N 54%, Na 45%"}, {"frequency_cm-1": 317, "symmetry": "B1u", "allowed_in": "infrared", "gruneisen_parameter": 0.29, "slope_cm-1_per_GPa": 9.8, "kinetic_energy_and_motion": "H 73%, N 26%; turns NH₂ groups"}, {"frequency_cm-1": 322, "symmetry": "B1g", "allowed_in": "Raman", "gruneisen_parameter": 0.62, "slope_cm-1_per_GPa": 21.4, "kinetic_energy_and_motion": "N 77%, H 23%; shifts NH₂ groups"}, {"frequency_cm-1": 383, "symmetry": "B3u", "allowed_in": "infrared", "gruneisen_parameter": -1.45, "slope_cm-1_per_GPa": -60.1, "kinetic_energy_and_motion": "H 98%; turns NH₂ groups"}, {"frequency_cm-1": 443, "symmetry": "Ag", "allowed_in": "Raman", "gruneisen_parameter": null, "slope_cm-1_per_GPa": null, "kinetic_energy_and_motion": "H 99%; turns NH₂ groups"}, {"frequency_cm-1": 511, "symmetry": "B3g", "allowed_in": "Raman", "gruneisen_parameter": 1.09, "slope_cm-1_per_GPa": 59.8, "kinetic_energy_and_motion": "H 98%; turns NH₂ groups"}, {"frequency_cm-1": 534, "symmetry": "B1g", "allowed_in": "Raman", "gruneisen_parameter": 0.68, "slope_cm-1_per_GPa": 39.1, "kinetic_energy_and_motion": "H 91%; turns NH₂ groups"}, {"frequency_cm-1": 545, "symmetry": "B1u", "allowed_in": "infrared", "gruneisen_parameter": -0.25, "slope_cm-1_per_GPa": -14.7, "kinetic_energy_and_motion": "H 87%; turns NH₂ groups"}, {"frequency_cm-1": 555, "symmetry": "B2g", "allowed_in": "Raman", "gruneisen_parameter": 1.12, "slope_cm-1_per_GPa": 66.9, "kinetic_energy_and_motion": "H 94%; turns NH₂ groups"}, {"frequency_cm-1": 569, "symmetry": "Au", "allowed_in": "neither Raman nor infrared", "gruneisen_parameter": null, "slope_cm-1_per_GPa": null, "kinetic_energy_and_motion": "H 95%; turns NH₂ groups"}, {"frequency_cm-1": 595, "symmetry": "B2u", "allowed_in": "infrared", "gruneisen_parameter": 0.15, "slope_cm-1_per_GPa": 9.9, "kinetic_energy_and_motion": "H 89%; turns NH₂ groups"}, {"frequency_cm-1": 1522, "symmetry": "B3g", "allowed_in": "Raman", "gruneisen_parameter": -0.02, "slope_cm-1_per_GPa": -3.1, "kinetic_energy_and_motion": "H 92%; bends NH₂ groups"}, {"frequency_cm-1": 1525, "symmetry": "B3u", "allowed_in": "infrared", "gruneisen_parameter": -0.04, "slope_cm-1_per_GPa": -5.9, "kinetic_energy_and_motion": "H 92%; bends NH₂ groups"}, {"frequency_cm-1": 1533, "symmetry": "Ag", "allowed_in": "Raman", "gruneisen_parameter": 0.09, "slope_cm-1_per_GPa": 14.1, "kinetic_energy_and_motion": "H 92%; bends NH₂ groups"}, {"frequency_cm-1": 1587, "symmetry": "Au", "allowed_in": "neither Raman nor infrared", "gruneisen_parameter": 0.06, "slope_cm-1_per_GPa": 10.9, "kinetic_energy_and_motion": "H 92%; bends NH₂ groups"}, {"frequency_cm-1": 3377, "symmetry": "B3u", "allowed_in": "infrared", "gruneisen_parameter": 0.02, "slope_cm-1_per_GPa": 7.4, "kinetic_energy_and_motion": "H 95%; stretches N–H symmetrically"}, {"frequency_cm-1": 3381, "symmetry": "B3g", "allowed_in": "Raman", "gruneisen_parameter": 0.02, "slope_cm-1_per_GPa": 8.9, "kinetic_energy_and_motion": "H 95%; stretches N–H symmetrically"}, {"frequency_cm-1": 3383, "symmetry": "Au", "allowed_in": "neither Raman nor infrared", "gruneisen_parameter": 0.03, "slope_cm-1_per_GPa": 10.3, "kinetic_energy_and_motion": "H 96%; stretches N–H symmetrically"}, {"frequency_cm-1": 3384, "symmetry": "Ag", "allowed_in": "Raman", "gruneisen_parameter": 0.03, "slope_cm-1_per_GPa": 11.9, "kinetic_energy_and_motion": "H 96%; stretches N–H symmetrically"}, {"frequency_cm-1": 3448, "symmetry": "B1u", "allowed_in": "infrared", "gruneisen_parameter": 0.01, "slope_cm-1_per_GPa": 4.9, "kinetic_energy_and_motion": "H 92%; stretches N–H antisymmetrically"}, {"frequency_cm-1": 3448, "symmetry": "B2u", "allowed_in": "infrared", "gruneisen_parameter": 0.01, "slope_cm-1_per_GPa": 3.8, "kinetic_energy_and_motion": "H 92%; stretches N–H antisymmetrically"}, {"frequency_cm-1": 3455, "symmetry": "B2g", "allowed_in": "Raman", "gruneisen_parameter": 0.02, "slope_cm-1_per_GPa": 6.8, "kinetic_energy_and_motion": "H 92%; stretches N–H antisymmetrically"}, {"frequency_cm-1": 3457, "symmetry": "B1g", "allowed_in": "Raman", "gruneisen_parameter": 0.02, "slope_cm-1_per_GPa": 8.0, "kinetic_energy_and_motion": "H 92%; stretches N–H antisymmetrically"}], "bulk_modulus_GPa": 9.3, "percent_change_of_axes_for_1_percent_of_volume": {"a": 0.62, "b": -0.12, "c": 0.51}}, "ground_state": {"method": "r²SCAN", "program": "dft", "energy_above_hull_meV_per_atom": 0, "magnetic_order": "none"}, "notes_on_the_results": {"notes": ["In frozen waves, with the same functional and other k-points, the mode nearest to the one at 20 cm⁻¹ lies at 4, so that frequency is doubtful.", "The lines at 443 and 569 cm⁻¹ move too unevenly on the two sides to have a single slope. Squeezing and stretching give Grüneisen parameters of 0.86 and 0.45 at 443 cm⁻¹; −0.46 and −0.80 at 569 cm⁻¹. Any other figure for such a line is the mean of the two sides', and counts as no value.", "Its harmonic spectrum, by frozen waves, leaves it unsettled whether any mode is imaginary. The lowest came out at 24i cm⁻¹ at q = (0, 0, 1/3)."]}, "run_times": {"this_property": ["r²SCAN relaxation in a fixed cell, 8 runs (16 atoms, 200 k-points): from 6 s (1 step) to 12 s (5 steps) on 16 vCPUs (AMD EPYC), summing to 64 s.", "r²SCAN DFPT Γ-point phonons with their ground state, 3 runs (16 atoms, 105 k-points): 19 to 27 s each on 16 vCPUs (Intel Xeon), summing to 70 s.", "Together these used 36 vCPU-minutes."]}}